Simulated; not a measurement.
{"formula": "K2Cr2AsSe6", "space_group": "C2/m", "property": "Bader charges", "method": {"name": "r²SCAN+rVV10, with Bader's analysis of the density", "program": "our DFT code", "known_error": "In our tests on over 100 crystals, our DFT code's and VASP's mean charges of an element differed by 0.01 e in the median, and by about 0.3 e at most, in perchlorates, where our DFT code's match a calculation with all the electrons."}, "notes": ["A Bader charge is not an oxidation state: in a salt it's usually smaller, and in an alloy it also counts how the atoms share the space.", "Our own script averages the atoms' charges, and gives any maximum of the density on a bond between two like atoms of a non-metal or metalloid to those atoms.", "The remaining notes are on the crystal's structure and ground state.", "Without a U, the gap in r²SCAN+rVV10 of a compound with moments on an open d shell can be several times too narrow.", "r²SCAN+rVV10 can choose the wrong magnetic order, or give one to a crystal that really has none."], "caution": "The crystal's structure or ground state is in some doubt; see the notes after the results.", "values": {"mean_charges_e": {"K": 0.8, "Cr": 1.28, "As": 0.72, "Se": -0.81}, "mean_basin_volumes_Å3": {"K": 22.0, "Cr": 10.6, "As": 15.8, "Se": 31.8}}, "structure": {"cell": {"a": 6.457, "b": 11.226, "c": 7.914, "beta": 105.44}, "sites": [["K", "4g", 0, 0.1645, 0], ["Cr", "4h", 0, 0.3326, 0.5], ["As", "2c", 0, 0, 0.5], ["Se", "4i", 0.2851, 0, 0.3181], ["Se", "8j", 0.2309, 0.1703, 0.6811]], "relaxed_in": "r²SCAN+rVV10", "starting_structure": "a calculated one from the Alexandria database"}, "ground_state": {"method": "r²SCAN+rVV10", "program": "our DFT code", "energy_above_hull_meV_per_atom": 13, "magnetic_order": "ferromagnetic", "kind_of_order_is_decided_in_this_method": false}, "notes_on_the_results": {"notes": ["The remaining notes are on the crystal's structure and ground state.", "The magnetic order is undecided, since the lowest states are too close to rank with confidence."]}, "run_times": {"this_property": ["Our DFT code, r²SCAN+rVV10 single point with Bader charges (11 atoms, 160 k-points, spin-polarised): 41 s on 16 vCPUs (Intel Xeon)."]}}